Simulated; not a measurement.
{"formula": "C7H7NO5S", "space_group": "P-1", "property": "orbital make-up of the electronic states", "method": {"name": "r²SCAN+rVV10, with Löwdin's projections of the states", "program": "our DFT code", "known_error": "In our tests on 61 crystals, our DFT code and VASP agreed within 0.05 eV on a centre and 1 point on a share nine times in ten, but another choice of orbitals often changes a share by 10 to 60% of itself, and typically moves a centre by 0.1 eV, or by 0.3 for an early metal's d and 0.7 for a metal's p."}, "notes": ["Our DFT code projects the states on free atoms' orbitals, made orthogonal by Löwdin's method, and our own script averages over energy, so counts and shares are approximate.", "A shell's centre is the mean energy of the middle 80% of its filled states, over all its element's atoms, and its marks are the means around their 10% and 90% points. Its count includes its share of the bonds, so a formally empty shell has one too.", "What a shell has below the lowest energy that is counted, as in the 2s bands of N, O and F, is left out, so its count can be short.", "Energies are from the valence-band top, and states are counted down to −12 eV. A shell may have gaps between its marks, so its centre is a mean and needn't be a level. Weight in a distant band can pull a mark far out, and the centre too.", "The shares of the highest filled and the lowest empty state are means over any states that are degenerate with them. Those within 0.3 eV can differ, since a flatter band nearby can outweigh that state.", "The rest of the states lies in shells that aren't named, such as most elements' outer s, or in no orbital, as between the atoms.", "The remaining notes are on the crystal's structure and ground state.", "In a crystal of molecules, the gap in r²SCAN+rVV10 was typically 35 to 45% narrower than by G₀W₀ in our tests."], "values": {"filled_shells": {"C 2p": {"electrons_per_atom": 2.9, "centre_eV": -4.31, "lower_mark_eV": -9.0, "upper_mark_eV": -0.5}, "H 1s": {"electrons_per_atom": 0.7, "centre_eV": -5.14, "lower_mark_eV": -9.3, "upper_mark_eV": -2.8}, "O 2p": {"electrons_per_atom": 4.6, "centre_eV": -3.19, "lower_mark_eV": -7.7, "upper_mark_eV": -0.9}, "N 2p": {"electrons_per_atom": 2.0, "centre_eV": -7.31, "lower_mark_eV": -9.9, "upper_mark_eV": -6.0}, "S 3p": {"electrons_per_atom": 1.4, "centre_eV": -6.43, "lower_mark_eV": -9.7, "upper_mark_eV": -3.5}}, "shares_within_0.3_eV_of_the_valence_band_top_percent": {"C 2p": 84, "O 2p": 14, "the rest": 1}, "shares_within_0.3_eV_of_the_conduction_band_bottom_percent": {"O 2p": 42, "C 2p": 30, "N 2p": 25, "the rest": 3}, "shares_of_the_highest_filled_state_percent": {"C 2p": 94, "O 2p": 5, "the rest": 1}, "shares_of_the_lowest_empty_state_percent": {"O 2p": 40, "C 2p": 32, "N 2p": 24, "the rest": 3}}, "structure": {"cell": {"a": 6.391, "b": 8.002, "c": 9.17, "alpha": 77.97, "beta": 72.13, "gamma": 70.62}, "sites": [["C", "2i", 0.1616, 0.2588, 0.2287], ["C", "2i", 0.1861, 0.1333, 0.1366], ["C", "2i", 0.2022, 0.4225, 0.1675], ["C", "2i", 0.2565, 0.1771, 0.9781], ["C", "2i", 0.2692, 0.4617, 0.0079], ["C", "2i", 0.2991, 0.3389, 0.9113], ["C", "2i", 0.3172, 0.799, 0.5756], ["H", "2i", 0.1562, 0.0057, 0.1864], ["H", "2i", 0.1795, 0.5179, 0.2433], ["H", "2i", 0.2614, 0.9422, 0.543], ["H", "2i", 0.2975, 0.5903, 0.9596], ["H", "2i", 0.2895, 0.7684, 0.7004], ["H", "2i", 0.3509, 0.3669, 0.7872], ["H", "2i", 0.4967, 0.742, 0.5174], ["O", "2i", 0.1029, 0.2127, 0.3886], ["O", "2i", 0.1517, 0.7633, 0.3578], ["O", "2i", 0.2205, 0.5102, 0.562], ["O", "2i", 0.2491, 0.9036, 0.938], ["O", "2i", 0.3565, 0.0838, 0.7382], ["N", "2i", 0.2887, 0.046, 0.8776], ["S", "2i", 0.1579, 0.6988, 0.5147]], "relaxed_in": "r²SCAN+rVV10", "starting_structure": "a measured one from the Crystallography Open Database"}, "ground_state": {"method": "r²SCAN+rVV10", "program": "our DFT code", "energy_above_hull_meV_per_atom": 394, "magnetic_order": "none"}, "run_times": {"this_property": ["Our DFT code, r²SCAN+rVV10 single point with density of states (42 atoms, 60 k-points, 560-point k-mesh for the density of states): 1.8 min on 16 vCPUs (AMD EPYC)."]}}